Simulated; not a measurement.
{"formula": "SrCa5Sb4", "space_group": "C2/m", "property": "spin–orbit splittings at the band edges", "method": {"name": "r²SCAN with spin–orbit coupling", "program": "dft", "known_error": "In our tests on 11 semiconductors with no atom heavier than tellurium, r²SCAN's split-off energies were typically 5% under the measured ones (in Carrier and Wei, arXiv:cond-mat/0403409), while its gaps are usually too narrow, and its spin splittings have had only one test against measurement (Sakano et al., arXiv:1205.3005)."}, "notes": ["The bands, and so the gap, were made self-consistent with spin–orbit coupling, with no atom moved.", "The crystal has an inversion, which with time reversal keeps every level twofold, so no band's spins are split.", "Coordinates of k are in the reciprocal axes of the conventional cell.", "The remaining notes are on the crystal's structure and ground state.", "Without spin–orbit coupling, a narrow gap in r²SCAN+rVV10 of a compound of Sb, Te, Hg or Tl can be too wide as well as too narrow."], "structure": {"cell": {"a": 17.311, "b": 5.066, "c": 7.878, "beta": 94.4}, "sites": [["Sr", "2a", 0, 0, 0], ["Ca", "2c", 0, 0, 0.5], ["Ca", "4i", 0.3303, 0, 0.9979], ["Ca", "4i", 0.3425, 0, 0.5245], ["Sb", "4i", 0.19, 0, 0.2461], ["Sb", "4i", 0.4686, 0, 0.2588]], "relaxed_in": "r²SCAN+rVV10", "starting_structure": "a calculated one from the Alexandria database"}, "values": {"r²SCAN_gap_without_the_coupling_eV": 0.55, "r²SCAN_gap_with_the_coupling_eV": 0.53, "valence_top_at": "zone-boundary point k = (1, 0, 0)", "conduction_bottom_at": "near k = (0.99, 0.39, −0.01)", "valence_spin_splitting_meV": 0, "valence_spin_splitting_coefficient_α_eV_Å": 0, "conduction_spin_splitting_meV": 0, "conduction_spin_splitting_coefficient_α_eV_Å": 0}, "ground_state": {"method": "r²SCAN+rVV10", "program": "dft", "energy_above_hull_meV_per_atom": 82, "magnetic_order": "none"}, "notes_on_the_results": {"notes": ["Without the coupling, neither edge is a threefold level that lies clear of the other bands, so no split-off energy is given."]}, "run_times": {"this_property": ["r²SCAN single point, 2 runs (10 atoms): 9 s (30 k-points) and 44 s (128 k-points) on 4 vCPUs (AMD EPYC).", "r²SCAN single point with band energies (10 atoms, 72 k-points, bands at 113 k-points): 14 s on 16 vCPUs (AMD EPYC).", "r²SCAN single point with band energies, 2 runs (10 atoms, 72 k-points): 19 s (bands at 13 k-points) and 20 s (bands at 15 k-points) on 4 vCPUs (AMD EPYC).", "r²SCAN+SOC single point with band energies (10 atoms, 48 k-points, with a search for the band edges over many further k-points): 24 s on 16 vCPUs (AMD EPYC).", "Together these used 16 vCPU-minutes."]}}